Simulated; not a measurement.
{"formula": "BaZr2F10", "space_group": "C2/c", "property": "point defect", "of": {"defect": "interstitial Ba"}, "method": {"name": "r²SCAN supercell at one k-point, searched from several starting structures in PBEsol, corrected for its size, and set against HSE06's band edges", "program": "VASP 6.6.1, with our DFT code for the band edges and the permittivity, and pydefect 0.10.1 for the correction"}, "notes": ["Charges from +2 to −2 were calculated, in a supercell of 78 atoms whose images lie 11.5 Å apart. There, at one mean-value k-point, away from Γ, VASP relaxed ten defect structures with PBEsol, and then, with r²SCAN, the best at each charge that the defect held. A relaxation stops, often at its first step in the second functional, once it is predicted to gain under 4 meV more in the first or 8 meV in the second, and that gain is counted. One that runs out of steps may have up to 50 meV left. The size correction (after Kumagai and Oba) uses a static permittivity of 7.5 to 8.8 by axis.", "Each charge's spin was chosen at a k-point that splits degenerate levels, and in PBEsol unless another came close there, so a higher one may be the true one. Only its likeliest places were calculated, so a lower one may have been missed. Only the nearest neighbours are listed, so longer bonds may be left out.", "The remaining notes are on the crystal's structure and ground state.", "The gap of a halide in r²SCAN is typically 25 to 35% too narrow, by our tests."], "caution": "Some of these results are doubtful; see the notes after them.", "structure": {"cell": {"a": 6.074, "b": 15.644, "c": 8.779, "beta": 106.65}, "sites": [["Ba", "4e", 0, 0.0699, 0.25], ["Zr", "8f", 0.1874, 0.3447, 0.0972], ["F", "4e", 0, 0.2988, 0.25], ["F", "4e", 0, 0.7987, 0.25], ["F", "8f", 0.1121, 0.3602, 0.5636], ["F", "8f", 0.1487, 0.2068, 0.0701], ["F", "8f", 0.194, 0.0552, 1.0001], ["F", "8f", 0.2412, 0.4328, 0.2663]], "relaxed_in": "r²SCAN", "starting_structure": "a measured one from the Crystallography Open Database"}, "values": {"stable_charges": null, "transition_levels": null, "formation_energy_with_fermi_level_at_valence_band_top_eV": null, "formation_energy_with_fermi_level_in_mid_gap_eV": null}, "ground_state": {"method": "r²SCAN", "program": "our DFT code", "energy_above_hull_meV_per_atom": 14, "magnetic_order": "none"}, "notes_on_the_results": {"notes": ["The band edges are HSE06's, by our DFT code, 8.3 eV apart. Aligned by the mean electrostatic potential, HSE06's valence-band top lies 1.04 eV below r²SCAN's, and its conduction-band bottom 0.49 eV above r²SCAN's, whose gap is 6.77 eV with the supercell's settings. Unless it is said below, a deep level stays put while those edges move, so its depth changes by that edge's shift.", "The defect's levels aren't settled, since at a charge of +2 the whole cell rearranged. Started from the same rearrangement, the perfect supercell gains nothing that matters in PBEsol, so the rearrangement is the defect's own, and reaches too far for this cell.", "The study goes on without counting those runs of the defect, so none of the numbers below is settled. That leaves no calculated state at a charge of +2, though one there may be stable. It may lie far lower, so any formation energy below may be far too high, and any charge beyond those that were calculated is a guess. As the Fermi level rises through the gap, the defect's charge goes from +1 to 0. (+1/0) lies 7.39 eV above the valence-band top and 0.91 eV below the conduction-band bottom.", "At a charge of +1, with one unpaired electron and 87% of the atoms' spin on two Zr and one Ba, it has 8 F at 2.57 to 2.69 Å. At a charge of 0, it has 9 F at 2.62 to 3.11 Å and 2 Zr at 3.09 to 3.13 Å.", "Formation energy, not settled: 1.45 eV with the Fermi level in mid-gap (−2.70 eV at the valence-band top and 4.69 eV at the conduction-band bottom), under the conditions of growth that favour the defect most, with a chemical potential, counted from the element at 0 K, of −3.05 eV for Ba, in equilibrium with elemental Zr, solid ZrF₄ from the Materials Project and solid BaZrF₆ from the Materials Project. Under the conditions that favour it least, it costs 7.93 eV more. Where the energy is below zero, the defect would form until it had moved the Fermi level. These energies put the crystal 14 meV per atom above its competing phases of other formulas, which is within the functional's error, so it is taken as level with them, which narrows the chemical potentials' range or fixes them.", "At a charge of 0 the defect can capture a hole from the valence-band top, which frees 7.39 eV. Its luminescence isn't settled, since its levels aren't, so these numbers are only for information. The atoms then move, by 9.4 amu^½ Å in mass-weighted distance, and give 1.08 eV to phonons, so the emission peaks at 6.30 eV. Of that relaxation, 0.50 eV is the correction for the cell's size, mostly for the ions' polarisation beyond it. The motion and its forces are only those within the cell. By the forces that set off that motion, the phonons' mean energy is 44 meV, and so the Huang–Rhys factor is 25. That makes the band 0.51 eV wide at half its height in the cold, and 0.62 eV at 300 K. The two states' parabolas cross 9.2 eV up, which is the classical barrier to capture without light. Any error in HSE06's gap passes into these energies.", "At a charge of +2 and 0 at least one starting structure didn't settle, or rearranged the whole cell, and is left out. The spin isn't settled, since with two unpaired electrons the charge of 0 lies only about 0.01 eV higher than with none.", "These further numbers aren't settled. A state at a charge of +2 isn't counted, since the whole cell rearranged. If it is counted, then by r²SCAN's own states, at +2, +1, 0, −1 and −2, (+2/0) lies 0.35 eV below the conduction-band bottom. The formation energy in mid-gap is then −2.90 eV, under the conditions of growth that favour the defect most."], "on_the_method": {"known_error": "This sort of defect wasn't checked systematically, but donors' levels deeper than 0.1 eV were 0.4 eV from measured ones on average, and anion vacancies' 0.6 eV; formation energies were 0.5 eV off for Schottky and Frenkel pairs, nearly all in halides, and a like calculation of neutral oxygen vacancies was 0.8 eV off."}}, "run_times": {"this_property": ["Our DFT code, r²SCAN single point (26 atoms, 24 k-points): 19 s on 4 vCPUs (AMD EPYC).", "Our DFT code, HSE06 single point with band energies (26 atoms, 12 k-points, bands at 2 k-points): 95 s on 16 vCPUs (AMD EPYC).", "Our DFT code, r²SCAN single point with band energies (26 atoms, 60 k-points, bands at 4 k-points): 10 s on 16 vCPUs (AMD EPYC).", "Our DFT code, r²SCAN DFPT Γ-point phonons, permittivity and Born charges with their ground state (26 atoms, 24 k-points, further k-points of its own for the field's response): 78 s on 16 vCPUs (AMD EPYC).", "pydefect, finite-size charge corrections, 13 runs: 2 to 3 s each on 4 vCPUs, summing to 31 s.", "Its runs, timed or not, include those on the perfect crystal, and any on an element, but not those behind its hull of competing phases."]}}